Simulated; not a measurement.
{"film": "amorphous In–Ga oxide (In:Ga = 2:1)", "defect": "one H in an oxygen vacancy", "method": "Plane-wave PAW DFT in VASP 6.6.1, with the potentials In_d, Ga_d_GW, Zn, O and H, at 450 eV, in a periodic amorphous cell of about 72 metal atoms, made self-consistent at the one k-point (¼, ¼, ¼). Each run begins with a rough one in PBEsol, which in a charged cell gives a BRMIX warning, as it starts from neutral atoms. Every run is a single point at a structure that r²SCAN relaxed in our DFT code, in a cell that a learned potential had quenched. A defect's structure is a minimum from a search about one site. It needn't be the lowest there, nor its charge the stable one. The cell has one defect for about 100 O, and a uniform background cancels any charge. Its O are matched to the perfect film's by the least movement, which also names any vacant site, and a distance from the defect is from the nearest of that site and its H. r²SCAN and LAK are meta-GGAs, and HSE06 is a screened hybrid. A quadrupole coupling, as NMR sees it, is C_Q = eQV_zz/h, where V_zz is the largest principal value in size of the electric field gradient at the nucleus, with the atoms at rest and no spin. η is that tensor's asymmetry, from 0 to 1, and near 1 the sign of C_Q means little. Q is 2.85783 for ²H, −25.58 for ¹⁷O, 772 for ¹¹⁵In, 107 for ⁷¹Ga and 122 for ⁶⁷Zn, in mb (Pyykkö, Mol. Phys. 116, 1328, 2018), the last good to 8%. The cores are frozen, so their polarisation is left out. The atoms described are any H, any hydroxyl's O, the nearest metal to any H on metal and, where electrons are trapped, the nearby metal or pair of metals whose spheres gain most s electrons in r²SCAN. Beside an H, those must also match the metals that hold the electrons in our DFT code. If that leaves no O or no metal, the most changed one is added, which is that within 4 Å whose 1s level the defect moves most, up or down. In, Ga and Zn count as bonded to O within 2.65, 2.35 and 2.5 Å, and to H within 2.45, 2.2 and 2.25, and H to O within 1.3.", "film's_making": "The film is modelled by 8 cubic, periodic and stoichiometric cells of 180 atoms, with no surface and no hydrogen of their own. A learned potential cooled each from a melt, at 10 K/ps from 1,900 to 700 K, at no pressure. r²SCAN relaxed the cells to zero pressure, though a cube keeps a shear stress of about 1 GPa, and aged them: it put a vacancy (neutral, and +2) or a proton at each O, or a hydride beside each metal atom, relaxed, undid that and relaxed again, and kept any form that was over 0.04 eV lower with no O–O or metal–metal bond. A wider search can still find lower ones. A sputtered or ALD film isn't made so, and its structure may differ.", "known_errors": "Against PySCF's r²SCAN with all electrons in 11 small molecules, the gradients at In, Ga and Zn were on average 10 to 12% too small with the usual potentials, and 2 to 4% with semicore ones, which free the next s and p shells. With either they were about 4% too small at O, and 3% too large at H. In four cells of amorphous InGaZnO₄, semicore potentials raised In's by 10%, Ga's by 9% and Zn's by 4%. No value here is corrected for that. In five defects' cells with the usual potentials, a cutoff of 600 eV or four k-points moved an element's in r²SCAN by under 1% on average. No larger cell was tried, and no second code has repeated a film.", "lab_check": "Against seven measured couplings of Zn, Ga and O in crystalline oxides and hydroxides, r²SCAN's median miss was 20%, which misses our bar of 15%, LAK's 20% and HSE06's 18%. r²SCAN's were 20 to 26% too small at three Ga, 43% at the one Zn, and up to 17% too large at three O. With semicore potentials, which we tried afterwards, its median miss was 18%. We found none at In or H, or in a film.", "series": "Quadrupole couplings: single H atoms in oxygen vacancies in amorphous In–Ga oxide (In:Ga = 2:1)", "cell": {"name": "cell 2, site 110", "atoms_with_no_defect": "In48 Ga24 O108", "side_Å": 13.15, "film's_density_g/cm³": 6.44}, "charge": "+1", "hydrogen_is": "H on metal", "metals_about_the_vacant_site_in_the_perfect_film": "In2Ga", "atoms_within_4_Å_of_the_defect_or_described_below,_by_their_numbers_in_this_cell,_xyz_in_Å": "the vacant site: -0.21 -0.08 -0.32; H 179: 0.00 0.00 0.00; In 36: -0.44 -0.93 1.51; In 26: 1.21 -1.16 -1.45; O 126: 0.19 -2.60 -0.41; O 177: -0.08 -0.49 -2.99; O 143: 1.82 1.01 -1.75; Ga 67: 0.81 2.38 -1.04; O 102: -0.22 2.73 0.42; O 125: -2.82 0.63 -0.97; O 86: 0.12 1.11 2.62; O 135: 1.54 -1.90 1.75; O 153: -2.31 0.41 1.93; Ga 65: -1.36 2.04 1.83; In 43: -2.13 -0.42 -2.76; O 85: -2.06 -2.27 1.03; O 171: 3.03 0.76 1.07; O 131: -2.64 -2.07 -1.63; In 17: -3.48 -0.98 0.22; O 114: 3.13 -1.30 -0.60; O 138: -0.30 2.65 -2.53; Ga 59: -1.52 -3.45 -0.47; In 25: 2.00 1.97 2.34; In 39: 0.90 1.12 -3.84; Ga 56: 1.25 -3.57 0.92; In 7: 3.74 0.74 -0.88; O 99: -0.53 -1.48 3.59", "about_this_form": ["The film doesn't go back once this defect is undone, so its changes include a lasting rearrangement."], "nuclei": [{"nucleus": "²H of atom 179", "is": "an H on metal", "neighbours_(and_how_many_O_each_metal_has)": "In at 1.82 Å (6 O), In at 2.22 Å (5 O); nearest O at 2.64 and 2.72 Å", "C_Q_MHz": {"r²SCAN": 0.045, "LAK": 0.047, "HSE06": 0.046}, "η": {"r²SCAN": 0.39, "LAK": 0.4, "HSE06": 0.39}}, {"nucleus": "¹⁷O of atom 143", "is": "the most changed O within 4 Å", "neighbours_(and_how_many_O_each_metal_has)": "Ga at 1.84 Å (4 O), In at 2.13 Å (5 O), In at 2.28 Å (5 O), In at 2.29 Å (6 O)", "from_the_defect_Å": 2.7, "in_the_perfect_film": "Ga at 1.88 Å (4 O), In at 2.13 Å (5 O), In at 2.32 Å (6 O), In at 2.35 Å (6 O)", "moved_from_there_Å": 0.21, "in_the_perfect_film_in_r²SCAN": {"C_Q_MHz": 3.38, "η": 0.29}, "C_Q_MHz": {"r²SCAN": 2.85, "LAK": 2.69, "HSE06": 2.95}, "η": {"r²SCAN": 0.92, "LAK": 0.99, "HSE06": 0.86}}, {"nucleus": "¹¹⁵In of atom 36", "is": "the nearest metal to an H on metal", "neighbours": "O at 2.15, 2.16, 2.22, 2.33, 2.38 and 2.63 Å; H at 1.82 Å; nearest metal Ga at 3.12 Å", "from_the_defect_Å": 1.82, "in_the_perfect_film": "O at 2.10, 2.14, 2.15, 2.17, 2.28 and 2.29 Å; nearest metal Ga at 3.06 Å", "moved_from_there_Å": 0.12, "in_the_perfect_film_in_r²SCAN": {"C_Q_MHz": 132, "η": 0.97}, "C_Q_MHz": {"r²SCAN": -253, "LAK": -253, "HSE06": -263}, "η": {"r²SCAN": 0.68, "LAK": 0.68, "HSE06": 0.69}}], "other_atoms_within_4_Å": {"columns": "the atom (and its neighbours), its distance from the defect in Å, C_Q in MHz in the perfect film in r²SCAN, the same here in r²SCAN, LAK and HSE06, and η here in r²SCAN", "rows": ["In 26 (5 O and 1 H, was 6 O) 2.11 109 206 204 217 0.34", "O 126 (In2Ga2, was InGa2) 2.56 4.71 4.68 4.42 4.83 0.23", "O 177 (In3) 2.70 4.46 5.18 4.83 5.41 0.21", "Ga 67 (4 O) 2.72 30.5 -20.1 -20.2 -21.0 0.27", "O 102 (InGa2, was In2Ga2) 2.77 -3.17 5.27 4.95 5.49 0.93", "O 125 (In2Ga) 2.79 6.17 5.80 5.44 6.01 0.53", "O 86 (In3Ga) 2.84 1.36 2.32 2.16 2.45 0.65", "O 135 (In3Ga) 3.01 1.62 1.76 1.76 1.72 0.98", "O 153 (In2Ga2) 3.04 4.53 4.59 4.39 4.71 0.86", "Ga 65 (5 O) 3.06 7.0 -8.2 -8.2 -8.3 0.89", "In 43 (5 O) 3.12 177 143 140 151 0.59", "O 85 (In2Ga) 3.18 4.23 3.70 3.39 3.89 0.36", "O 171 (In3) 3.30 6.22 6.40 5.96 6.66 0.28", "O 131 (In2Ga2) 3.41 2.28 2.15 1.96 2.24 0.93", "In 17 (6 O) 3.44 -169 150 150 158 0.89", "O 114 (In4) 3.44 2.60 2.74 2.52 2.91 0.35", "O 138 (In3Ga) 3.51 3.25 -3.05 -2.85 -3.16 0.45", "Ga 59 (6 O) 3.63 23.2 24.0 24.3 24.7 0.64", "In 25 (5 O, was 6 O) 3.65 257 256 254 268 0.27", "In 39 (6 O) 3.88 -352 -369 -367 -390 0.45", "Ga 56 (5 O) 3.89 9.7 12.4 12.4 12.9 0.59", "In 7 (5 O) 3.92 290 299 296 314 0.94", "O 99 (In4) 3.92 2.84 -2.87 -2.66 -3.04 0.97"]}, "run_times": ["r²SCAN ground state, with core levels and field gradients, in VASP, 2 runs (180 atoms): 876 to 943 s each on 16 vCPUs (AMD EPYC).", "LAK ground state, with core levels and field gradients, in VASP (180 atoms): 903 s on 16 vCPUs (AMD EPYC).", "HSE06 ground state, with core levels and field gradients, in VASP (180 atoms): 2,676 s on 16 vCPUs (AMD EPYC)."]}